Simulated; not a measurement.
{"formula": "BaB2O4", "space_group": "R3c", "property": "Seebeck coefficient against doping and temperature", "of": {"carriers": "holes"}, "method": {"name": "Boltzmann equation at a constant relaxation time, on r²SCAN's bands with spin–orbit coupling", "program": "The DFT code and BoltzTraP2 26.3.1", "known_error": "In our only tests with gaps over 1 eV in r²SCAN, on three oxides and TiCoSb, whose gaps reach 2.2 eV, it fell short of all 14 measured coefficients, typically by a third. Our checks add no k-points between the lines that a note describes, so a value can occasionally be off by several times what they show, above all where many bands cross near an edge, as in a supercell."}, "notes": ["Each mass is that of one parabolic band with as many holes and the same conductivity or Seebeck coefficient.", "The values without an axis are for grains of all orientations side by side.", "While one sign of carrier conducts, the coefficient depends on how the relaxation time changes with energy, and not on its length. The second set of values has scattering in proportion to the density of states, which in doped crystals missed measurements by more, nearly always falling short, and sometimes had the wrong sign.", "The highest power factor is sought among the dopings of 10¹⁷ to 10²¹ per cm³ that give the coefficient the carriers' own sign, and leave the Fermi level within 0.5 eV of the gap.", "Doping only moves the Fermi level in the static crystal's bands, which is crude at 10²¹ per cm³. Phonon drag and polarons are left out, and whether the crystal can be so doped or so heated isn't calculated.", "The remaining notes are on the crystal's structure and ground state.", "A real form can lie above another if it is made at high pressure or temperature. DFT can also misrank two forms, as r²SCAN puts rutile above anatase, and hcp Co above bcc.", "The gap in r²SCAN is typically 20 to 30% too narrow, by our tests."], "caution": "Some of these results are doubtful; see the notes after them.", "structure": {"cell": {"a": 12.57, "c": 12.701}, "sites": [["Ba", "18b", 0.0032, 0.3601, 0], ["B", "18b", 0.1232, 0.0221, 0.1382], ["B", "18b", 0.1296, 0.0426, 0.8761], ["O", "18b", 0.0218, 0.1186, 0.6357], ["O", "18b", 0.0413, 0.1241, 0.3782], ["O", "18b", 0.1417, 0.4288, 0.8116], ["O", "18b", 0.1696, 0.4177, 0.5374]], "relaxed_in": "r²SCAN", "starting_structure": "a measured one from the Crystallography Open Database"}, "values": {"net_doping_per_cm3": [1e+18, 1e+19, 1e+20, 1e+21], "seebeck_coefficient_microvolt_per_K": {"300 K": [727, 528, 330, 132], "600 K": [763, 564, 365, 161], "900 K": [783, 585, 386, 183]}, "seebeck_coefficient_with_scattering_by_density_of_states_microvolt_per_K": {"300 K": [695, 497, 300, 118], "600 K": [771, 573, 375, 180], "900 K": [797, 599, 400, 201]}, "seebeck_coefficient_by_axis_microvolt_per_K": {"a": {"300 K": [730, 531, 333, 134], "600 K": [763, 565, 366, 161], "900 K": [782, 584, 385, 181]}, "c": {"300 K": [719, 521, 322, 126], "600 K": [761, 563, 364, 161], "900 K": [786, 588, 389, 188]}}, "conductivity_over_relaxation_time_1e18_per_ohm_m_s": {"300 K": [0.003, 0.03, 0.29, 2.4], "600 K": [0.0017, 0.017, 0.16, 1.4], "900 K": [0.0011, 0.011, 0.11, 1.0]}, "conductivity_over_relaxation_time_by_axis_1e18_per_ohm_m_s": {"a": {"300 K": [0.0034, 0.034, 0.33, 2.7], "600 K": [0.0019, 0.019, 0.19, 1.6], "900 K": [0.0013, 0.013, 0.13, 1.1]}, "c": {"300 K": [0.0023, 0.023, 0.22, 1.7], "600 K": [0.0012, 0.012, 0.12, 1.0], "900 K": [0.00084, 0.0084, 0.083, 0.74]}}, "fermi_level_below_the_valence_band_top_eV": {"300 K": [-0.17, -0.11, -0.05, 0.02], "600 K": [-0.39, -0.27, -0.15, -0.02], "900 K": [-0.62, -0.44, -0.26, -0.07]}, "conductivity_mass_in_electron_masses": {"300 K": [9.4, 9.4, 9.6, 12], "600 K": [17, 17, 17, 20], "900 K": [25, 25, 25, 28]}, "seebeck_mass_in_electron_masses": {"300 K": [6.1, 6.1, 6.0, 5.1], "600 K": [4.0, 4.0, 4.0, 3.4], "900 K": [3.1, 3.1, 3.1, 2.8]}, "highest_power_factor_over_relaxation_time_1e10_W_per_m_K2_s": {"300 K": 5.0, "600 K": 3.9, "900 K": 3.4}, "doping_at_that_power_factor_per_cm3": {"300 K": 5e+20, "600 K": 6e+20, "900 K": 8e+20}, "seebeck_coefficient_at_that_power_factor_microvolt_per_K": {"300 K": 192, "600 K": 203, "900 K": 200}, "gap_of_these_bands_eV": 5.46}, "ground_state": {"method": "r²SCAN", "program": "dft", "energy_above_hull_meV_per_atom": 8, "magnetic_order": "none"}, "notes_on_the_results": {"notes": ["The holes are so heavy that they may hop rather than move in bands, which the calculation assumes.", "The bands have a gap of 5.46 eV, against a gap of 5.46 eV without spin–orbit coupling.", "Within 0.3 eV of their top, the valence bands have maxima at the zone-boundary point k = (0, 1, 0.5) (one valley, shared by 2 bands), at the zone-boundary point k = (0.5, 0.5, 0) (one valley, 0.23 eV lower) and at the zone-boundary point k = (0.5, 0, 0.5) (one valley, 0.28 eV lower). Here k is in the reciprocal axes of the conventional cell. Valleys with a barrier of under 15 meV between them count as one. Where two bands cross, the interpolation can make the crossing look like a valley.", "The sums count the calculated bands' states within 1.2 eV of the band edges, with BoltzTraP2's limit on the Fermi function's argument (fd._FD_XMAX) set to 60. For the second set, our script finds the mean squared velocity at each energy in bins of 0.005 meV, on up to eight randomly shifted k-meshes.", "BoltzTraP2 interpolated the bands from 211 k-points that symmetry leaves distinct, and misses further points near the edges by about 1 meV. The crystal's lattice planes lie up to 8.3 Å apart, so each k-point near a band edge was put on a line of 12 across the zone, at right angles to those planes. As a check, the sums were repeated with lines of half as many, with other random shifts. That changes the given tables of Seebeck coefficients and conductivities by 1% or less, with a coefficient's size taken as at least 86 μV/K and at most 500.", "The remaining notes are on the crystal's structure and ground state.", "The crystal lies 8 meV per atom above another structure of this formula, one from our own calculations in space group P2_1/c."]}, "run_times": {"this_property": ["r²SCAN+SOC single point with band energies, 3 runs (42 atoms, 3×3×3 k-mesh): from 29 s (bands at 11 k-points) to 2.2 min (bands at 58 k-points) on 16 vCPUs (AMD EPYC), summing to 3.5 min.", "r²SCAN+SOC single point with band energies, 2 runs (42 atoms, 3×3×3 k-mesh, bands at 86 k-points): 3.5 to 11 min each on 16 vCPUs (Intel Xeon).", "BoltzTraP2, band interpolation and Boltzmann transport, 2 runs (42 atoms, 52 bands): 83 s (129 irreducible k-points) and 1.8 min (211 irreducible k-points) on 4 vCPUs (AMD EPYC).", "BoltzTraP2, band interpolation and search for valleys (42 atoms, 52 bands, 45 irreducible k-points): 3 s on 4 vCPUs (AMD EPYC).", "Together these used 5.1 vCPU-hours."]}}